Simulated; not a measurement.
{"material": "amorphous Zn₅₀Sn₃₈Ga₁₂ oxide", "nominal_atomic_percent": {"Ga": 4.92, "O": 59.02, "Sn": 15.57, "Zn": 20.49}, "how_its_cells_were_made": "The learned potential PET-MAD-S 1.6 cooled 6 melts of about 100 atoms (starting temperature 3000 to 3500 K) at 67 to 78 K/ps, with its pressure corrected to DFT's, to 45% of their starting temperature, and then to 300 K in a few ps. VASP, in r²SCAN+rVV10 without spin, then relaxed each glass's atoms and volume at 0 K. Springs kept the hot anions from pairing. So fast a quench leaves more disorder than a real glass has, and the composition may really crystallise or unmix.", "cell": "Number 4 of 6. One cell's values scatter about the glass's.", "atoms_in_the_cell": {"Ga": 6, "O": 59, "Sn": 15, "Zn": 20}, "structure": {"method": "A learned potential's quench, last relaxed in r²SCAN+rVV10 by our DFT code.", "cubic_cell_side_angstrom": 10.673, "positions_angstrom": {"Ga": [[1.12, 4.78, 8.66], [10.58, 8.96, 4.48], [5.02, 9.71, 2.78], [0.2, 4.35, 0.77], [7.61, 8.9, 6.06], [9.22, 8.09, 1.61]], "O": [[1.87, 9.1, 9.09], [4.29, 3.1, 9.76], [6.28, 0.67, 2.47], [1.19, 9.24, 6.28], [7.71, 4.08, 3.53], [3.82, 9.88, 6.74], [8.18, 10.18, 7.36], [8.6, 9.87, 2.13], [4.8, 2.49, 4.57], [9.12, 3.76, 0.35], [7.94, 6.89, 1.07], [6.71, 9.82, 4.72], [5.28, 4.59, 6.4], [1.34, 3.7, 10.2], [6.27, 3.88, 1.22], [7.12, 6.05, 9.38], [2.09, 2.23, 3.91], [10.57, 0.44, 8.02], [8.91, 0.73, 10.36], [5.06, 6.33, 0.83], [4.79, 8.37, 9.46], [6.4, 7.7, 6.72], [2.11, 4.62, 4.8], [5.1, 1.93, 7.36], [9.91, 5.2, 4.73], [9.91, 4.55, 8.7], [1.43, 9.78, 3.64], [1.38, 7.33, 4.73], [0.51, 5.74, 6.94], [7.75, 5.01, 6.22], [10.15, 7.57, 3.09], [3.87, 10.57, 4.17], [9.0, 1.76, 2.62], [10.01, 7.96, 8.65], [10.26, 9.05, 0.33], [9.57, 10.64, 4.85], [3.71, 10.39, 1.57], [10.54, 6.18, 0.4], [5.0, 4.92, 3.74], [2.39, 1.35, 6.49], [4.69, 5.53, 8.72], [2.45, 5.46, 2.36], [10.28, 2.74, 5.73], [7.59, 1.88, 5.24], [0.15, 4.18, 2.56], [6.01, 8.99, 1.35], [3.0, 0.69, 9.35], [2.33, 3.99, 7.41], [8.55, 2.61, 7.71], [2.54, 7.85, 0.6], [6.83, 6.88, 3.79], [9.23, 8.04, 5.59], [3.73, 7.27, 6.09], [7.57, 9.14, 9.91], [3.51, 2.51, 1.79], [6.13, 1.2, 10.49], [4.16, 8.12, 3.5], [1.93, 6.36, 9.05], [1.18, 1.1, 1.15]], "Sn": [[9.31, 9.78, 9.09], [2.37, 0.7, 2.69], [9.15, 1.14, 6.53], [7.88, 0.47, 3.75], [7.19, 10.51, 0.7], [0.8, 5.82, 3.56], [1.89, 10.54, 7.76], [4.26, 1.0, 5.8], [9.56, 4.42, 6.72], [2.81, 8.81, 4.97], [6.39, 7.58, 10.56], [6.41, 3.7, 5.0], [0.86, 7.69, 10.13], [3.34, 3.81, 3.36], [4.23, 3.76, 7.88]], "Zn": [[2.49, 2.21, 10.62], [6.43, 5.58, 2.39], [1.56, 2.91, 5.7], [4.85, 1.2, 9.15], [7.97, 3.21, 1.76], [9.61, 3.31, 3.83], [3.56, 7.0, 2.01], [4.74, 8.32, 7.54], [5.48, 4.66, 10.36], [8.82, 5.66, 10.16], [5.24, 6.82, 4.82], [9.02, 2.6, 9.51], [5.32, 2.16, 1.33], [8.45, 6.41, 4.53], [2.37, 5.9, 6.26], [10.09, 0.54, 1.34], [3.27, 9.6, 10.5], [0.06, 7.62, 6.9], [3.63, 6.75, 9.84], [6.49, 5.9, 7.53]]}}, "density": {"method": "The volume that VASP's r²SCAN+rVV10 gave after the learned potential's quench.", "known_error": "It was 4% from the measured density (root mean square) in 45 oxide glasses and dense films.", "g_per_cm3": 6.08}, "thermal_conductivity": {"method": "Calculated by the harmonic theory of Allen and Feldman, in r²SCAN+rVV10 without spin, by our plane-wave PAW DFT code. That relaxed the cell's atoms again at its volume, to 0.003 eV/Å, and found its force constants by perturbation theory, at 500 eV and Γ. They were interpolated to 4×4×4 wavevectors, with the long-ranged forces of the Born charges. A mode's diffusivity sums its couplings to the others by the heat flux, and we gave that sum's delta function a Gaussian's standard deviation of 1 meV, which is four spacings of the lower half of the modes. The modes have Bose–Einstein statistics, and the structure is frozen at every temperature. Anharmonicity, the long free paths of sound waves, any electrons' heat and a film's interfaces are left out.", "known_error": "It usually reads low, and it failed its check on films. For about 55 bulk oxide glasses at room temperature, it gave a median 0.8 of the measured value, and 0.65 to 1.1 for eight in ten. About a quarter of those were measured as diffusivities, which we multiplied by our own heat capacities. For 19 oxide and nitride films the median was 0.8 too, but that range was 0.5 to 1.6, and it predicted the changes between one laboratory's films no better than assuming none. In–Zn and In–Ga–Zn oxides read 0.45 to 0.75, and no oxide of Hf or Zr could be checked. Other temperatures are nearly unchecked, and the cold values can be much lower still, as Si₃N₄'s was at 100 K.", "at_300_k_w_per_m_k": 0.831, "along_x_y_and_z_at_300_k_w_per_m_k": [0.805, 0.822, 0.866], "by_temperature_w_per_m_k": {"100 K": 0.456, "150 K": 0.608, "200 K": 0.711, "250 K": 0.782, "300 K": 0.831, "400 K": 0.89, "500 K": 0.922, "600 K": 0.941}}, "dielectric_response": {"method": "Perturbation theory in r²SCAN+rVV10 by our DFT code, on a shifted 2×2×2 mesh, with the ions' part from the harmonic modes at Γ. One soft mode can dominate that part in a cell.", "known_error": "These weren't themselves checked against measurements. In 356 oxide cells both constants were a median 2% above those of a method in VASP, whose static constant erred by about 25% against measured oxides. That one was 1.6 to 1.8 times too high for five of nine films with much La or Zr, and only 0.4 to 0.6 of the four highest measured constants, those of Nb₂O₅, SrTa₂O₆, LaLuO₃ and a bismuth borate.", "electronic_dielectric_constant": 4.14, "static_dielectric_constant": 13.9, "mean_born_charges_e": {"Ga": 3.08, "O": -2.06, "Sn": 3.96, "Zn": 2.18}}, "run_times": ["r²SCAN+rVV10 relaxation, perturbation theory with a field and Allen–Feldman sums in our DFT code (100 atoms): 878 s on 16 vCPUs (AMD EPYC)."]}